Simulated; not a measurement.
{"formula": "LaCu6P2", "space_group": "P4/mmm", "property": "plasma frequency and Fermi velocity", "method": {"name": "r²SCAN", "program": "The DFT code and BoltzTraP2 26.3.1", "known_error": "In our tests on 28 metals, its plasma frequencies missed the measured ones by 13% in the median and were mostly too high, most of all in the magnets Fe and FeSn, at 1.7 and 2.6 times the measured."}, "notes": ["BoltzTraP2 interpolated the bands from 164 irreducible k-points. The sums over the Fermi surface are at 300 K, without spin–orbit coupling. The plasma frequency is Drude's, unscreened. All electrons are taken to have one mean free path λ, which isn't calculated. Correlations that make electrons heavier are left out."], "values": {"plasma_frequency_eV": 5.09, "rms_fermi_velocity_1e5_m_per_s": 6.18, "resistivity_times_mean_free_path_1e-16_ohm_m2": 12.9, "lowest_plasma_frequency_eV": 4.6, "highest_plasma_frequency_eV": 5.94, "resistivity_times_mean_free_path_along_best_axis_1e-16_ohm_m2": 10.3, "resistivity_times_mean_free_path_along_worst_axis_1e-16_ohm_m2": 14.7}, "structure": {"cell": {"a": 3.907, "c": 8.626}, "sites": [["La", "1a", 0, 0, 0], ["Cu", "1b", 0, 0, 0.5], ["Cu", "1d", 0.5, 0.5, 0.5], ["Cu", "4i", 0, 0.5, 0.3179], ["P", "2h", 0.5, 0.5, 0.1772]], "relaxed_in": "r²SCAN", "starting_structure": "a calculated one from the Alexandria database"}, "ground_state": {"method": "r²SCAN", "program": "dft", "energy_above_hull_meV_per_atom": 28, "magnetic_order": "none"}, "notes_on_the_results": {"notes": ["The plasma frequency is 4.60 eV in the ab plane and 5.94 along c, with a root mean square of 5.09. On their own k-mesh, these sums have 0.38 states per eV and atom at the Fermi level.", "The resistivity times λ is 14.7 × 10⁻¹⁶ Ω m² in the ab plane and 10.3 along c, with a harmonic mean of 12.9."]}, "run_times": {"this_property": ["r²SCAN single point with band energies (9 atoms, 384 k-points, bands at 72 k-points): 17 s on 4 vCPUs (AMD EPYC).", "r²SCAN single point with band energies, 2 runs (9 atoms, 384 k-points): 9 s (bands at 164 k-points) and 14 s (bands at 320 k-points) on 16 vCPUs (AMD EPYC).", "BoltzTraP2, band interpolation and Boltzmann transport, 2 runs (9 atoms, 5 bands): 9 s (72 irreducible k-points) and 11 s (164 irreducible k-points) on 4 vCPUs (Intel Xeon).", "Together these used 8.6 vCPU-minutes."]}}